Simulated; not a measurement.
{"what": "Modifying a surface, as before an etch: added F, on bare Nb(110)", "coverage": "9 F atoms in the cell, which is 9.8 per nm², or 3/4 for each (1×1) cell of the unreconstructed face", "series": "The coverage changes, through 1, 3, 4, 6, 9, 12, 18 and 24 in the cell.", "method": "Plane-wave PAW DFT in our DFT code, with a smooth cutoff centred on 570 eV, a shifted 3×4 mesh, a dipole correction, and Gaussian smearing of 0.2 eV, extrapolated to zero. Slabs and gases were relaxed in r²SCAN+rVV10. RPBE and rev-vdW-DF2 are single points on the r²SCAN+rVV10 structures and lattice, and of those only rev-vdW-DF2 has dispersion. The cell keeps the untreated lattice, so a modified layer can be strained. Energies have no zero-point, thermal or spin–orbit terms, and none is a barrier. Each slab's energy had a search for lower electronic states, spin-polarised ones included. Each gas is the lowest of a few shapes, in each functional's own lowest spin, which needn't be the measured ground state.", "starting_surface": "Nb₆₀, over 92.1 Å². The slab was cut from the bulk crystal, with 5 atomic layers. The lowest 2 are held at the bulk's places.", "search": "Basin hopping with short anneals, on the learned potentials PET-MAD-XS and PET-MAD-S (1.6), which have no spin, tried 11,995 structures, with the added atoms on the surface, in its bonds and beneath it. The lowest structures at a lower coverage (repeated at other sites) and with other added elements were also tried here, first on a learned potential. The surface's own atoms could move, but none was added or lost. A structure didn't count if a molecule had come off, if two like added atoms had bonded, if one lay among the held atoms, or if it stood over 6 Å above the starting top. DFT calculated 16 of them and relaxed 7, with PET-MAD-S choosing the optimiser's steps. DFT ranked them without spin, apart from the few that had a search for lower states. The lowest in this cell needn't be the real surface's form, nor one that it can reach.", "known_errors": "This kind's check against measurements passed for structures, and missed for energies and levels. In r²SCAN+rVV10, 25 bond lengths of adatoms on metals, Si and Ge were off by a mean 1.3% (0.03 Å), and the commonest site was right in all 30 layers, though for I on Ni(100) the lowest structure was a rebuilt one, and not the measured overlayer. It overbound H, O, Cl and I on metals by a mean 12% of the bond to the free atom (0.41 eV in 14 cases, against a mark of 8%), and by 28% in the four with a halogen. On those 14, rev-vdW-DF2 erred by 12% and RPBE by 5%. They take the lowest calculated coverage, which can be below the measured one. In r²SCAN+rVV10, eight changes of a work function, ionisation energy or electron affinity were off by a mean 38% (0.51 eV, against a mark of 25%), and 11 of 12 measured signs were right. The largest error was 87% (2.6 eV), for O on diamond, where the search found a rebuilt layer that the real surface needn't have. Against nine measured enthalpies of reactions among main-group gases, the bare electronic energies were off by a mean 2% (0.16 eV) in r²SCAN+rVV10, 8% in RPBE, 5% in rev-vdW-DF2 and 2% in HSE06. Against four of tungsten's fluorides, which also lack spin–orbit coupling, r²SCAN+rVV10 overbound by a mean 7% (0.9 eV). Removal energies haven't been checked against measurements, and aren't etch rates. They can jump by several eV between coverages, with how well the hole heals. Of about 1,600 whose remaining atoms another calculation also reached, a fifth were over 10% lower with the rest in its lowest known form. RPBE's removal energies can be far below the others'. In one test each on Si, TiN and HfO₂, relaxing the slabs in RPBE at its own volume raised them by 1, 5 and 19% (up to 0.65 eV), which closed under a fifth of that difference. A second search, twice as hard and from another seed, ended over 0.05 eV a cell above or below the first in 3 of 78 plain overlayers, and in 33 of 76 rebuilt layers. Those 33 differed by a median 3% of the mean reaction energy (0.04 eV), and four by over 10%. On the same structures and one k-point, VASP differed from our DFT code by a mean 0.7% in both 173 reaction energies (0.01 eV) and 100 removal energies (0.03 eV).", "lowest_structure_in_r²SCAN+rVV10": "The added atoms lie on the surface, and break none of its back bonds.", "reaction_energies_eV (negative is downhill)": [{"reaction": "1/2 F₂(g) → F(surface)", "mean_from_the_starting_surface": {"r²SCAN+rVV10": -5.14, "RPBE": -4.37, "rev-vdW-DF2": -4.76}, "methods_on_its_sign": "they agree", "mean_from_6_to_9_in_the_cell": {"r²SCAN+rVV10": -5.07, "RPBE": -4.3, "rev-vdW-DF2": -4.7}}, {"reaction": "F(g) → F(surface)", "mean_from_the_starting_surface": {"r²SCAN+rVV10": -6.0, "RPBE": -5.35, "rev-vdW-DF2": -5.94}, "methods_on_its_sign": "they agree"}, {"reaction": "HF(g) → F(surface) + 1/2 H₂(g)", "mean_from_the_starting_surface": {"r²SCAN+rVV10": -2.33, "RPBE": -1.67, "rev-vdW-DF2": -2.05}, "methods_on_its_sign": "they agree"}], "taking_off_an_atom": {"about": "The energy to take one atom of the surface into the gas, alone or with ligands from within 5 Å. PET-MAD-S ranked up to 12 unlike atoms that have enough within that reach, mostly with only their own and the nearest others, and DFT relaxed what the easiest of those left behind. That had no further search, so each value is an upper bound on its reaction's energy in this cell. A lone atom was taken from a modified site. Bonds and moves are net changes, since a like atom can drop into the hole. Only these products were tried.", "from_this_surface": [{"leaves_as": "Nb(g)", "its_unpaired_electrons_in_r²SCAN+rVV10": 5, "energy_eV": {"r²SCAN+rVV10": 8.36, "RPBE": 7.54, "rev-vdW-DF2": 8.8}, "methods_on_the_sign": "they agree", "bonds_cut": {"Nb–Nb": 6, "Nb–F": 2}, "atoms_tried": 3, "largest_move_of_the_rest_Å": 0.52}, {"leaves_as": "NbF₃(g)", "its_unpaired_electrons_in_r²SCAN+rVV10": 2, "energy_eV": {"r²SCAN+rVV10": 8.04, "RPBE": 5.79, "rev-vdW-DF2": 7.46}, "methods_on_the_sign": "they agree", "bonds_cut": {"Nb–Nb": 6, "Nb–F": 7}, "its_ligands": "It had 2 of its 3 ligands, and took 1 from other atoms.", "atoms_tried": 3, "largest_move_of_the_rest_Å": 0.27, "with_the_rest_in_its_lowest_known_form": {"about": "Another calculation reached a lower structure of the remaining atoms, by taking Nb off the surface with added F (6 in the cell). Getting there from this one may take several hops, which weren't calculated.", "energy_eV": {"r²SCAN+rVV10": 7.39, "RPBE": 5.0, "rev-vdW-DF2": 6.8}}}, {"leaves_as": "NbF₅(g)", "its_unpaired_electrons_in_r²SCAN+rVV10": 0, "energy_eV": {"r²SCAN+rVV10": 8.34, "RPBE": 5.22, "rev-vdW-DF2": 7.15}, "methods_on_the_sign": "they agree", "bonds_cut": {"Nb–Nb": 6, "Nb–F": 13}, "its_ligands": "It had 2 of its 5 ligands, and took 3 from other atoms.", "atoms_tried": 3, "largest_move_of_the_rest_Å": 0.3, "with_the_rest_in_its_lowest_known_form": {"about": "Another calculation reached a lower structure of the remaining atoms, by taking Nb off the surface with added F (4 in the cell). Getting there from this one may take several hops, which weren't calculated.", "energy_eV": {"r²SCAN+rVV10": 7.68, "RPBE": 4.39, "rev-vdW-DF2": 6.48}}}], "from_the_starting_surface": [{"leaves_as": "Nb(g)", "its_unpaired_electrons_in_r²SCAN+rVV10": 5, "energy_eV": {"r²SCAN+rVV10": 8.08, "RPBE": 7.62, "rev-vdW-DF2": 8.63}, "methods_on_the_sign": "they agree", "bonds_cut": {"Nb–Nb": 6}, "atoms_tried": 2, "largest_move_of_the_rest_Å": 0.13}]}, "the_modified_layer": {"about": "All in r²SCAN+rVV10, as means over each group. For the surface's own atoms, two numbers are the values before and after the modification. Bonds are judged by distance. A back bond joins two of the starting surface's atoms, other than H and terminal groups, and counts as broken once it's 25% longer or another atom has gone into it. ICOHP (more negative for a stronger covalent bond, and not a bond energy) and the bond order ICOBI come from our DFT code's own, still provisional projection, and compare only between bonds of the same elements. Bader's charges are left out where their basins are in doubt. Löwdin's depend on the projection, and show only trends.", "added_atoms": [{"atoms": "6 F, bonded to 3 Nb", "height_over_those_Å": 1.39, "Bader_charge_e": -0.77, "Löwdin_charge_e": -0.48, "F–Nb": {"length_Å": 2.238, "range_Å": [2.19, 2.26], "ICOHP_eV": -2.11, "ICOBI": 0.22}}, {"atoms": "3 F, bonded to 3 Nb", "height_over_those_Å": 1.35, "Bader_charge_e": -0.76, "Löwdin_charge_e": -0.48, "F–Nb": {"length_Å": 2.224, "ICOHP_eV": -2.19, "ICOBI": 0.23}}], "lowest_and_highest_added_atom_over_the_starting_top_Å": [1.41, 1.46], "mean_distance_to_the_nearest_like_added_atom_Å": {"F": 2.78}, "the_surface's_atoms": [{"atoms": "9 Nb, bonded to 2 F of the added atoms", "rise_Å": 0.06, "Bader_charge_e": [-0.1, 0.43], "change_of_Löwdin_charge_e": 0.38, "back_bonds_an_atom": {"before": 6.0, "kept": 6.0}, "kept_back_bonds": {"to": "Nb", "length_Å": [2.827, 2.844], "ICOHP_eV": [-2.13, -1.91], "ICOBI": [0.602, 0.542]}}, {"atoms": "3 Nb, bonded to 3 F of the added atoms", "rise_Å": 0.09, "Bader_charge_e": [-0.1, 0.61], "change_of_Löwdin_charge_e": 0.53, "back_bonds_an_atom": {"before": 6.0, "kept": 6.0}, "kept_back_bonds": {"to": "Nb", "length_Å": [2.827, 2.852], "ICOHP_eV": [-2.13, -1.81], "ICOBI": [0.602, 0.52]}}], "broken_back_bonds_in_the_cell": 0}, "levels_eV": {"work_function_before_and_after": {"r²SCAN+rVV10": [4.69, 4.65], "RPBE": [4.38, 4.4], "rev-vdW-DF2": [4.72, 4.81]}, "its_change": {"r²SCAN+rVV10": -0.04, "RPBE": 0.02, "rev-vdW-DF2": 0.09}}, "other_structures": {"others_that_r²SCAN+rVV10_relaxed_to_within_0.01_to_0.2_eV_a_cell": 1, "some_with_other_sites_or_bonds (which needn't be the next lowest)": [{"r²SCAN+rVV10_energy_above_this_one_eV_a_cell": 2.77, "added_atoms": "8 F bonded to 3 Nb; 1 F bonded to 6 Nb, with at least one of those over 0.6 Å above it. Broken bonds of the surface's own: 0."}]}, "structure": {"about": "Relaxed in r²SCAN+rVV10, in Cartesian Å, and without its 36 deepest atoms.", "cell": [[10.925, 0.0, 0.0], [-3.973, 8.427, 0.0], [0.0, 0.0, 29.0]], "added": ["F 8.76 0.82 12.68", "F -1.17 6.43 12.68", "F 3.80 3.62 12.68", "F 1.75 7.81 12.68", "F 0.75 2.19 12.68", "F 6.71 5.00 12.68", "F 6.22 2.26 12.63", "F -3.71 7.88 12.63", "F 1.26 5.07 12.63"], "others": ["Nb 2.00 3.48 11.31", "Nb 6.97 0.67 11.31", "Nb -2.96 6.29 11.31", "Nb -1.03 2.20 11.29", "Nb -0.04 7.82 11.29", "Nb 4.93 5.01 11.29", "Nb 1.52 0.71 11.27", "Nb 2.51 6.33 11.27", "Nb 7.48 3.52 11.27", "Nb 5.45 7.71 11.27", "Nb -0.51 4.90 11.27", "Nb 4.45 2.09 11.27", "Nb 5.97 2.79 9.02", "Nb -3.96 8.41 9.02", "Nb 1.00 5.60 9.02", "Nb 8.45 1.40 8.98", "Nb -1.48 7.02 8.98", "Nb 3.48 4.21 8.98", "Nb 1.50 8.42 8.98", "Nb 6.46 5.61 8.98", "Nb 0.50 2.80 8.98", "Nb 3.98 7.00 8.95", "Nb -1.97 4.20 8.95", "Nb 2.99 1.39 8.95"]}, "run_times": ["r²SCAN+rVV10 relaxation of the starting surface in our DFT code, with other functionals' single points (60 atoms): 4,044 s on 16 vCPUs (Intel Xeon).", "r²SCAN+rVV10 relaxations of a gas in our DFT code, with other functionals' single points, 7 runs (1 to 6 atoms): 29 to 1,851 s each on 8 vCPUs (AMD EPYC, AMD EPYC 9755).", "relaxations with the treatment undone, on the learned potential PET-MAD-S (1.6): 35 s on 32 vCPUs (Intel Xeon 6975P-C).", "r²SCAN+rVV10 relaxations of the surfaces that products leave behind, in our DFT code, with other functionals' single points, 2 runs (59 to 63 atoms): 915 to 4,948 s each on 32 vCPUs (AMD EPYC).", "basin hopping on the learned potentials PET-MAD-XS and PET-MAD-S (1.6), 2 runs (69 atoms): 944 to 1,090 s each on 16 vCPUs (AMD EPYC).", "r²SCAN+rVV10 relaxations of a coverage's candidates in our DFT code, with other functionals' single points (69 atoms): 2,767 s on 32 vCPUs (AMD EPYC).", "relaxations with a learned potential, and not DFT, 4 runs (69 atoms): 1 to 2 s each on one shared H100."]}